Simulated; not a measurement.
{"material": "PtGa₂ on Si(111)", "family": "metallic compounds on silicon and germanium", "design": {"semiconductor": "Si", "face": "(111)", "contact": "PtGa2"}, "name": "PtGa₂ on Si(111)", "semiconductor": "Si", "semiconductor_face": "(111)", "contact": "PtGa2", "contact_structure": "fluorite type", "contact_space_group": "Fm-3m", "spin": "none, so any magnetic order is left out", "terminating_element": null, "segregated_element": null, "method": "Periodic cells of alternating semiconductor and contact, each with two interfaces and its own orientation of the contact, which takes the strain. The learned potential PET-MAD chose each cell's endings and arrangement. Our DFT code then relaxed all but the semiconductor's middle in r²SCAN (PAW, 480 eV). A barrier joins r²SCAN's Fermi level to the bulk's HSE06 band edges through the electrostatic potential in that middle, with spin–orbit coupling in the valence edge. It and the interface energy are means of the cell's two interfaces. The interface energy is against the bulk semiconductor and the strained contact, whose strain energy is the learned potential's, at the chemical potentials given, which are in the middle of any range that is left free, and against the pure element for any added atoms. That with no reservoir has each cell at the potentials that favour it least, of those that the two crystals allow. A relaxation has settled once its forces are under 0.12 eV/Å and the next step promises under 0.03 eV, or once they are under 0.35 eV/Å and two steps have gained under 0.03 eV.", "check_against_measurements": {"summary": "This method failed its comparison with measurements on such contacts. Against published barriers of 12 compound contacts on Si and Ge, half of them sputtered nitrides and most with one reading, it was 0.30 eV off (root mean square). The difference between two contacts was 0.36 eV off, which is worse than the 0.26 eV of predicting none, and had the right sign in only 7 of 18 pairs that differ by 0.2 eV or more. Three of the nitrides, including the worst miss, had an amorphous layer at the interface, which the calculation lacks, but it fails without them too. SiGe and interface energies are unchecked. So these values are this method's, and aren't known to be a real contact's.", "properties": {}}, "notes": ["with one cell, the barrier is that of the arrangement found, and another search could give a different one", "every interface is clean and at 0 K; the search lets the outer 3 to 4 Å of each crystal mix, which for a reactive metal can take up most or all of the contact, as that may be only 11 Å thick", "the search is short and can miss the lowest arrangement, and the barriers have no image lowering or band bending", "the k-mesh is shifted to leave out the zone's centre, so states at a band's very edge aren't sampled; a negative barrier means that the Fermi level lies in the band, and its size is rough", "VASP supplied the band edges' small steps from the k-mesh to the true extrema, and the spin–orbit shift"], "electron_barrier_eV": 0.72, "hole_barrier_eV": 0.39, "hse06_band_gap_eV": 1.12, "interface_energy_J_per_m2": 0.65, "interface_energy_with_no_reservoir_J_per_m2": 1.24, "values_are": "means over the cells", "cells_without_a_result": 0, "barrier_standard_error_eV": 0.14, "barrier_standard_error_is": "from the 0.14 eV by which such a contact's cells usually scatter", "chemical_potentials_against_the_elements_eV": {"Si": 0.0, "Pt": -0.95, "Ga": -0.47}, "cells": [{"contact_face": "(111)", "contact_strains_percent": [5.8, 5.8], "area_angstrom2": 51.3, "formula": "Ga24Pt16Si53", "electron_barrier_eV": 0.72, "hole_barrier_eV": 0.39, "interface_energy_J_per_m2": 0.65, "rough_electron_barriers_at_the_semiconductors_upper_and_lower_faces_from_the_field_in_its_middle_eV": [0.64, 0.81], "depth_of_the_deepest_atom_whose_bonding_differs_from_the_bulks_angstrom": 3.8, "k_mesh": [4, 4, 1], "largest_force_eV_per_angstrom": 0.069, "relaxation_settled": true, "thickest_mixed_layer_angstrom": 0.4, "contact_atoms": 40, "contact_atoms_over_3.6_angstrom_from_the_semiconductors": 25, "structure_from_the_learned_potential": {"lattice_angstrom": [[7.693, 0.0, 0.0], [-3.846, 6.662, 0.0], [-2.182, 3.88, 34.245]], "species": ["Pt", "Pt", "Pt", "Ga", "Ga", "Ga", "Ga", "Ga", "Pt", "Pt", "Pt", "Ga", "Si", "Si", "Si", "Si", "Si", "Si", "Si", "Si", "Si", "Si", "Si", "Si", "Si", "Si", "Si", "Si", "Si", "Si", "Si", "Si", "Si", "Si", "Si", "Si", "Si", "Si", "Si", "Si", "Si", "Si", "Si", "Si", "Si", "Si", "Si", "Si", "Si", "Si", "Si", "Si", "Si", "Si", "Si", "Si", "Si", "Si", "Si", "Si", "Si", "Si", "Si", "Pt", "Si", "Si", "Pt", "Pt", "Pt", "Ga", "Ga", "Ga", "Ga", "Ga", "Ga", "Pt", "Pt", "Pt", "Ga", "Ga", "Ga", "Ga", "Ga", "Ga", "Pt", "Pt", "Pt", "Ga", "Ga", "Ga", "Ga", "Ga", "Ga"], "cartesian_positions_angstrom": [[5.946, 1.392, -14.314], [2.121, 3.529, -14.318], [-1.719, 5.814, -14.302], [3.398, 1.388, -13.578], [-0.388, 3.571, -13.605], [3.369, 5.676, -13.367], [6.015, 1.479, -11.811], [-1.658, 5.919, -11.798], [3.486, 1.658, -11.044], [-0.253, 3.802, -11.082], [3.393, 5.854, -10.78], [0.872, 1.434, -10.705], [2.172, 3.713, -10.502], [4.96, 3.669, -10.541], [0.764, 6.094, -10.541], [3.814, 6.625, -8.418], [0.101, 6.635, -8.308], [5.714, 3.374, -8.287], [1.949, 3.347, -8.186], [1.939, 1.059, -7.55], [5.814, 1.137, -7.486], [-0.012, 4.438, -7.455], [3.846, 4.483, -7.405], [1.923, 1.11, -5.104], [0.0, 4.442, -5.104], [5.77, 1.11, -5.104], [3.846, 4.442, -5.104], [3.846, 2.221, -4.318], [1.923, 5.552, -4.318], [0.0, 2.221, -4.318], [-1.923, 5.552, -4.318], [3.846, 2.221, -1.963], [1.923, 5.552, -1.963], [0.0, 2.221, -1.963], [-1.923, 5.552, -1.963], [-1.923, 3.331, -1.178], [-3.846, 6.662, -1.178], [1.923, 3.331, -1.178], [0.0, 6.662, -1.178], [-1.923, 3.331, 1.178], [-3.846, 6.662, 1.178], [1.923, 3.331, 1.178], [0.0, 6.662, 1.178], [0.0, 4.442, 1.963], [1.923, 1.11, 1.963], [3.846, 4.442, 1.963], [5.77, 1.11, 1.963], [0.0, 4.442, 4.318], [1.923, 1.11, 4.318], [3.846, 4.442, 4.318], [5.77, 1.11, 4.318], [1.923, 5.552, 5.104], [3.846, 2.221, 5.104], [-1.923, 5.552, 5.104], [0.0, 2.221, 5.104], [3.956, 2.18, 7.451], [1.872, 5.438, 7.553], [-0.004, 2.207, 7.428], [-1.922, 5.649, 7.475], [-1.865, 3.431, 8.21], [1.994, 3.15, 8.221], [7.593, 0.012, 8.246], [3.863, 0.022, 8.454], [2.135, 6.515, 10.008], [2.032, 2.201, 10.407], [-1.82, 4.26, 10.43], [-0.368, 2.347, 10.991], [-0.742, 6.567, 10.777], [3.497, 4.075, 11.022], [4.789, 1.856, 11.322], [0.92, 4.561, 11.333], [-3.287, 6.548, 11.289], [0.456, 2.132, 13.336], [0.411, 6.547, 13.238], [4.317, 4.314, 13.364], [5.593, 2.096, 13.808], [1.749, 4.335, 13.798], [-2.12, 6.553, 13.698], [2.996, 2.106, 14.536], [-0.842, 4.347, 14.57], [2.989, 6.559, 14.561], [-2.129, 6.576, 16.255], [5.575, 2.141, 16.334], [1.728, 4.36, 16.329], [3.028, 2.106, 17.062], [-0.804, 4.329, 17.107], [3.03, 6.545, 17.102], [4.307, 4.347, 17.589], [0.438, 6.574, 17.582], [0.469, 2.128, 17.586], [2.559, 3.01, 19.464], [-1.372, 5.184, 19.475], [2.505, 7.49, 19.452]]}, "structure_relaxed_in_r2scan": {"lattice_angstrom": [[7.693, 0.0, 0.0], [-3.846, 6.662, 0.0], [-2.189, 3.835, 34.286]], "species": ["Pt", "Pt", "Pt", "Ga", "Ga", "Ga", "Ga", "Ga", "Pt", "Pt", "Pt", "Ga", "Si", "Si", "Si", "Si", "Si", "Si", "Si", "Si", "Si", "Si", "Si", "Si", "Si", "Si", "Si", "Si", "Si", "Si", "Si", "Si", "Si", "Si", "Si", "Si", "Si", "Si", "Si", "Si", "Si", "Si", "Si", "Si", "Si", "Si", "Si", "Si", "Si", "Si", "Si", "Si", "Si", "Si", "Si", "Si", "Si", "Si", "Si", "Si", "Si", "Si", "Si", "Pt", "Si", "Si", "Pt", "Pt", "Pt", "Ga", "Ga", "Ga", "Ga", "Ga", "Ga", "Pt", "Pt", "Pt", "Ga", "Ga", "Ga", "Ga", "Ga", "Ga", "Pt", "Pt", "Pt", "Ga", "Ga", "Ga", "Ga", "Ga", "Ga"], "cartesian_positions_angstrom": [[5.972, 1.423, -14.337], [2.148, 3.545, -14.346], [-1.721, 5.839, -14.323], [3.42, 1.406, -13.58], [-0.339, 3.593, -13.577], [3.367, 5.684, -13.344], [6.014, 1.457, -11.83], [-1.717, 5.898, -11.814], [3.513, 1.642, -11.088], [-0.288, 3.818, -11.099], [3.355, 5.817, -10.773], [0.859, 1.412, -10.726], [2.15, 3.669, -10.499], [4.958, 3.687, -10.532], [0.792, 6.104, -10.537], [3.801, 6.622, -8.396], [0.101, 6.627, -8.287], [5.697, 3.376, -8.26], [1.942, 3.326, -8.17], [1.929, 1.047, -7.542], [5.804, 1.138, -7.48], [-0.016, 4.427, -7.457], [3.827, 4.483, -7.395], [1.923, 1.11, -5.104], [0.0, 4.442, -5.104], [5.77, 1.11, -5.104], [3.846, 4.442, -5.104], [3.846, 2.221, -4.318], [1.923, 5.552, -4.318], [0.0, 2.221, -4.318], [-1.923, 5.552, -4.318], [3.846, 2.221, -1.963], [1.923, 5.552, -1.963], [0.0, 2.221, -1.963], [-1.923, 5.552, -1.963], [-1.923, 3.331, -1.178], [-3.846, 6.662, -1.178], [1.923, 3.331, -1.178], [0.0, 6.662, -1.178], [-1.923, 3.331, 1.178], [-3.846, 6.662, 1.178], [1.923, 3.331, 1.178], [0.0, 6.662, 1.178], [0.0, 4.442, 1.963], [1.923, 1.11, 1.963], [3.846, 4.442, 1.963], [5.77, 1.11, 1.963], [0.0, 4.442, 4.318], [1.923, 1.11, 4.318], [3.846, 4.442, 4.318], [5.77, 1.11, 4.318], [1.923, 5.552, 5.104], [3.846, 2.221, 5.104], [-1.923, 5.552, 5.104], [0.0, 2.221, 5.104], [3.942, 2.166, 7.457], [1.841, 5.432, 7.553], [-0.016, 2.195, 7.435], [-1.948, 5.631, 7.454], [-1.883, 3.422, 8.203], [1.981, 3.151, 8.23], [7.566, -0.019, 8.206], [3.812, 0.0, 8.433], [2.223, 6.538, 10.072], [2.045, 2.202, 10.444], [-1.799, 4.246, 10.44], [-0.312, 2.421, 11.056], [-0.722, 6.608, 10.771], [3.536, 4.054, 11.036], [4.842, 1.867, 11.321], [0.967, 4.611, 11.345], [-3.226, 6.577, 11.261], [0.481, 2.13, 13.369], [0.427, 6.554, 13.218], [4.339, 4.294, 13.362], [5.616, 2.082, 13.801], [1.782, 4.36, 13.801], [-2.098, 6.545, 13.634], [3.024, 2.113, 14.535], [-0.832, 4.342, 14.562], [3.034, 6.561, 14.558], [-2.13, 6.567, 16.201], [5.555, 2.121, 16.33], [1.716, 4.339, 16.315], [3.032, 2.106, 17.06], [-0.807, 4.315, 17.091], [3.03, 6.538, 17.096], [4.311, 4.351, 17.608], [0.44, 6.582, 17.59], [0.485, 2.132, 17.604], [2.568, 2.972, 19.46], [-1.361, 5.151, 19.455], [2.522, 7.452, 19.467]]}}], "notes_on_the_results": {"notes": ["the search could add or remove atoms at the chemical potentials given, as if from a reservoir, and the interface energy includes what that gained; had the two crystals been their only source, with pure elements left over, the same cells would give 1.24 J/m², or less if those elements reacted in turn"]}, "run_times": ["structure search with the learned potential PET-MAD (93 atoms): 329 s on 16 vCPUs (Intel Xeon).", "r²SCAN relaxation in our DFT code (93 atoms): 43 s on 16 vCPUs (AMD EPYC).", "r²SCAN single point in our DFT code (93 atoms): 127 s on 16 vCPUs (AMD EPYC)."]}